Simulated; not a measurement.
{"formula": "Sc2Fe3Ru", "space_group": "R-3m", "property": "relaxed structure and formation energy", "method": {"name": "r²SCAN", "program": "dft", "known_error": "On magnetic metals in our tests, it missed measured formation enthalpies by 0.08 eV per atom and volumes by 2% on average. Its competing phases and elements may have used any of our builds. Put on one zero, their energies agreed within 0.13 meV per atom in nine of ten, but about one magnetic run in fifty ended in another state."}, "notes": ["A learned potential took the relaxation's first steps, and DFT finished it. No distortion of lower symmetry was looked for, except any that an order of spins or orbitals brings, so the crystal may be unstable against one.", "The hull is built from a list of measured and predicted phases of these elements, in the same method. Most of those were relaxed by a learned potential and then loosely by DFT, which in a few left the potential's cell as it was.", "In our tests the cohesive energies of 22 transition metals missed by 0.4 eV per atom on average, and a compound carries its elements' errors in proportion.", "The states at the Fermi level are averaged over about 0.1 eV.", "The formation energy is relative to hcp Sc (ferromagnetic in r²SCAN, unlike the real metal; the moments lower that metal by about 40 meV per Sc atom), ferromagnetic bcc Fe and hcp Ru.", "r²SCAN puts the magnetic metals Cr, Fe and Co too low in energy beside many of their compounds, so one that has been made can seem unstable, most of all where that element is among its competing phases. In our tests, the formation energies of CoSb, Co₂P, Zr₂Co, HfCo₂, FeGe, FeSi and Cr₃Si lay about 0.1 to 0.2 eV per atom above measured ones, but those of Pt's alloys with Cr or Fe (CrPt₃, FePt, FePt₃ and Fe₃Pt) lay about as far below.", "r²SCAN can give a metal moments that are too large, or that the real one lacks, and can choose the wrong order."], "caution": "Some of these results are doubtful; see the notes after them.", "values": {"formation_energy_eV_per_atom": -0.276, "energy_above_hull_meV_per_atom": 1, "cohesive_energy_eV_per_atom": 5.0, "band_gap_eV": 0.0, "states_at_fermi_level_per_eV_per_atom": 0.51, "unenhanced_sommerfeld_coefficient_mJ_per_K2_per_mol_of_atoms": 1.19, "density_g_per_cm3": 6.55, "volume_Å3_per_atom": 15.14, "magnetic_order": "ferrimagnetic", "kind_of_order_is_decided_in_this_method": true, "net_moment_μB_per_formula_unit": 6.16, "dimensions_of_bonding": 3, "is_polar": false, "nearest_neighbours_Å": {"Fe–Fe": 2.5, "Fe–Ru": 2.54, "Sc–Ru": 2.94}, "neighbours": {"Sc": "3 Ru at 2.94 Å, 9 Fe (6 at 2.96 and 3 at 2.98 Å) and 4 Sc (3 at 3.07 and 1 at 3.14 Å)", "Fe": "4 Fe at 2.50 Å, 2 Ru at 2.54 Å and 6 Sc (4 at 2.96 and 2 at 2.98 Å) [icosahedron]", "Ru": "6 Fe at 2.54 Å and 6 Sc at 2.94 Å [icosahedron]"}, "lowest_mixture_of_other_formulas": [{"formula": "Sc3Ru2", "space_group": "I4/mmm", "share_of_atoms": 0.417, "formation_energy_eV_per_atom": -0.564, "structure_is_by_analogy": true}, {"formula": "Sc6Fe23", "space_group": "Fm-3m", "share_of_atoms": 0.403, "formation_energy_eV_per_atom": -0.105, "structure_is_by_analogy": true}, {"formula": "Fe", "share_of_atoms": 0.181}], "energy_above_that_mixture_meV_per_atom": 1}, "structure": {"cell": {"a": 5.009, "c": 12.543}, "sites": [["Sc", "6c", 0, 0, 0.3748], ["Fe", "9d", 0.5, 0, 0.5], ["Ru", "3a", 0, 0, 0]], "relaxed_in": "r²SCAN", "before_relaxation": {"source": "a calculated one from the Alexandria database", "space_group": "R-3m", "cell": {"a": 4.953, "c": 12.526}, "sites": [["Sc", "6c", 0, 0, 0.3757], ["Fe", "9d", 0.5, 0, 0.5], ["Ru", "3a", 0, 0, 0]]}}, "notes_on_the_results": {"notes": ["Learned potentials relaxed some other structures of this formula and put them higher, and DFT didn't calculate them, so one may still be lower. The nearest is in space group P6_3/mmc, and is estimated to lie about 25 meV per atom higher.", "The relaxed crystal is itself among the listed phases, one from Alexandria."]}, "run_times": {"relaxation_and_ground_state": ["The learned potential PET-OMat, first guess at the structure, which DFT may not use (6 atoms): 10 s on 4 vCPUs (AMD EPYC).", "r²SCAN single point (6 atoms, 5×5×5 k-mesh, spin-polarised): 13 s on 4 vCPUs (AMD EPYC).", "r²SCAN relaxation, 4 runs (spin-polarised): from 10 s (6 atoms, 432 k-points, 6 steps) to 35 s (12 atoms, 240 k-points, 7 steps) on 16 vCPUs (AMD EPYC), summing to 98 s.", "r²SCAN single point, 6 runs: from 10 s (6 atoms, 8×8×8 k-mesh, light settings) to 32 s (6 atoms, 8×8×8 k-mesh, spin-polarised, light settings) on 4 vCPUs (AMD EPYC), summing to 2.1 min.", "r²SCAN single point, 8 runs (spin-polarised): from 13 s (12 atoms, 256 k-points, light settings) to 31 s (24 atoms, 256 k-points) on 16 vCPUs (AMD EPYC), summing to 2.3 min.", "r²SCAN single point with band energies (6 atoms, 1,024 k-points, bands at 247 k-points, spin-polarised): 15 s on 16 vCPUs (AMD EPYC).", "Together these used 77 vCPU-minutes."]}}